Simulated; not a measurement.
{"material": "amorphous SiO₂/largely crystalline HfO₂ with an oxide layer of 75% Ce and 25% Nb", "family": "dipole layers between amorphous silica and largely crystalline hafnia", "design": {"dopant": "Nb", "codopant": "Ce", "share": 75}, "added_cations_1e14_per_cm2": {"Ce": 5.44, "Nb": 1.81}, "method": "Learned potentials made this structure. NEP89 quenched the two films, and PET-MAD relaxed them, and then, with every mass set to 25 u, melted the middle of the stack at 5000 K, held it at 3200 K for 4.5 ps, cooled it to 1400 K in 9 ps and then to 100 K, and relaxed it. r²SCAN at 500 eV (PAW, Γ point, dipole correction) then relaxed it for up to 12 steps, towards 0.12 eV/Å. Atoms tagged 0 stayed where the potentials put them, and those tagged 2 moved as one body. The undoped stacks' and crystalline oxides' values were calculated beforehand in the DFT code, with the same PAW files. A threshold shift is the vacuum step of a blank, which is the same stack with a layer of HfO₂, less this stack's.", "check_against_measurements": "This method missed its check: for six elements, differences between mean shifts were 0.32 V off, where 0.25 was allowed and predicting no change gives 0.44. That supports a large change's direction, and not its size. The other quantities are unchecked. No measured shift was compared for Ce. No measured shift was compared for Nb.", "limits": "There is no silicon channel, gate metal or fixed charge, and the layer was put at the interface by hand. The potentials have no explicit long-range electrostatics. PET-MAD's energies favour large dipoles more than r²SCAN's do, so it probably exaggerates differences between layers. The slab's free faces can set its gap. The melt's height is fixed by an assumed volume for each oxide, which the added thickness mostly repeats.", "note": "This is one small glass. Its step scatters from glass to glass by 0.6 to 1.2 V, depending on the layer, so only the mean of many is a prediction. A state's shares are as the DFT code divides it among the atoms, and another division would give other shares.", "zero_of_the_shifts": "The blank only adds HfO₂ to HfO₂, which should shift nothing, yet its vacuum step lies 0.26 ± 0.05 V from that of the stack with no layer, for an unknown cause. So the zero of these shifts is unsure by about that much, and those from the blank were mostly more negative than the measured ones.", "threshold_shift_of_all_cells_V": {"mean": -0.548, "standard_error": 0.058, "cells": 121, "mean_from_the_stack_with_no_layer": -0.285}, "r2SCAN": {"vacuum_step_hafnia_less_silica_eV": -1.562, "slab_gap_eV": 1.433, "highest_filled_state_shares": {"O": 0.92, "Si": 0.03, "Hf": 0.0, "Nb": 0.0, "Ce": 0.05}, "lowest_empty_state_shares": {"O": 0.03, "Si": 0.0, "Hf": 0.0, "Nb": 0.0, "Ce": 0.97}, "threshold_shift_V": -0.361, "largest_force_left_eV_per_angstrom": 0.113, "dopants": {"Ce": {"effective_coordination_number": 5.06, "oxygen_bond_angstrom": 2.231, "share_of_its_oxygens_on_Si": 0.37, "share_of_its_oxygens_on_Hf": 0.52}, "Nb": {"effective_coordination_number": 4.64, "oxygen_bond_angstrom": 1.913, "share_of_its_oxygens_on_Si": 0.0, "share_of_its_oxygens_on_Hf": 0.7}}, "Si_O_Si_bridges": 43, "oxygens_on_one_Si": 10, "O_O_bonds": 0}, "structure_from_the_learned_potentials": {"cell_angstrom": [10.5, 10.5, 29.0], "elements": "O O O O O Si O Si O O O O Si O Si O Si O Si O O O O Si O Si Si Si O Si O O O Si O Si Si O Si Si O O Si O O Si O Si O O O O O O O Si Si O O O O Si O O O O O O Si O O Si O O O O Hf O Hf Hf Hf Hf O O O O O O O Hf O O O O O O Hf O Hf Hf O O O O O O Hf O O O O Hf O Hf O O O Hf O Hf O O O O Hf O O O O O Hf Hf Hf O O Hf Hf O O Hf O Hf Hf Hf O O O O O Nb O Ce O Ce O O O Nb Ce Ce Ce O Ce O O O O O O", "tags": "1110100010101001100111111110100100011111110100100011001110100000010000101121112222212122212111212212111121221121212122222211221222121111121121121111111111111111111111111", "positions_angstrom": [[3.369, 2.178, 9.412], [2.146, 7.894, 9.76], [1.561, 2.471, 16.423], [7.817, 4.798, 7.786], [5.373, 0.85, 10.279], [1.522, 1.25, 6.036], [5.402, 3.393, 7.529], [4.64, 0.647, 6.167], [5.638, 7.63, 10.697], [2.52, 8.545, 5.215], [2.859, 3.83, 11.277], [1.077, 5.396, 6.516], [4.236, 0.835, 9.157], [9.558, 6.74, 7.747], [8.636, 4.002, 6.63], [9.402, 0.98, 9.066], [1.908, 0.174, 12.725], [3.071, 0.876, 5.921], [10.462, 2.067, 8.389], [0.807, 0.675, 13.853], [1.557, 9.251, 12.016], [9.638, 3.855, 17.424], [5.931, 5.075, 11.466], [9.974, 5.585, 11.44], [8.347, 0.083, 14.128], [0.959, 8.328, 10.814], [6.734, 8.718, 11.315], [1.106, 8.886, 5.933], [7.258, 1.483, 12.07], [4.436, 5.568, 5.534], [0.708, 10.421, 5.473], [0.802, 2.761, 9.636], [4.964, 9.688, 5.533], [10.241, 6.297, 6.328], [1.336, 2.779, 5.43], [7.769, 6.639, 13.262], [5.778, 0.901, 11.844], [7.722, 9.568, 10.286], [2.195, 2.578, 10.502], [9.204, 10.322, 10.242], [9.196, 9.171, 16.701], [9.591, 5.252, 9.88], [2.011, 4.146, 6.062], [10.336, 9.182, 10.005], [1.316, 8.785, 7.559], [4.153, 4.334, 8.014], [9.521, 0.452, 11.706], [5.995, 3.208, 6.005], [0.04, 7.7, 5.55], [4.352, 5.691, 7.155], [0.281, 7.009, 11.454], [8.588, 5.647, 12.288], [7.597, 3.036, 5.899], [9.241, 5.176, 5.661], [3.154, 10.132, 9.202], [8.603, 1.11, 12.892], [5.854, 6.038, 10.166], [9.753, 3.099, 7.371], [7.296, 6.412, 9.459], [5.626, 4.54, 5.14], [3.855, 8.33, 7.454], [4.02, 8.399, 5.824], [4.667, 7.1, 5.088], [5.421, 1.825, 5.401], [1.115, 1.322, 7.58], [5.817, 9.779, 12.209], [2.792, 3.655, 7.415], [5.012, 0.698, 7.751], [2.661, 8.774, 8.477], [3.067, 4.83, 5.02], [0.383, 4.471, 12.143], [8.626, 5.834, 8.716], [0.589, 7.899, 15.284], [5.731, 0.032, 20.187], [2.194, 2.094, 23.978], [0.148, 1.685, 18.804], [3.676, 9.606, 19.852], [5.77, 5.698, 20.276], [7.444, 8.492, 23.551], [2.192, 5.906, 22.456], [0.444, 8.493, 23.554], [0.444, 3.242, 23.554], [7.444, 7.019, 22.163], [9.106, 0.369, 20.37], [0.443, 9.744, 21.969], [3.214, 10.479, 13.671], [0.444, 1.77, 22.164], [5.695, 7.347, 23.978], [0.444, 4.493, 21.971], [7.569, 10.434, 15.968], [9.192, 9.786, 23.925], [5.26, 3.733, 14.766], [2.211, 5.841, 20.335], [4.652, 5.137, 9.399], [9.193, 2.094, 23.977], [7.399, 0.328, 18.161], [3.944, 8.492, 23.555], [7.443, 1.769, 22.163], [5.653, 1.561, 18.479], [5.693, 5.905, 22.456], [6.913, 8.537, 15.829], [3.942, 0.402, 18.3], [3.35, 6.318, 13.879], [7.232, 7.946, 18.695], [2.193, 7.345, 23.98], [9.232, 5.82, 20.326], [5.693, 0.656, 22.453], [9.194, 7.345, 23.979], [4.32, 8.06, 18.92], [9.244, 1.194, 16.408], [3.942, 4.492, 21.972], [0.511, 6.935, 19.76], [7.443, 9.743, 21.968], [1.106, 4.462, 17.144], [3.942, 9.742, 21.97], [7.946, 2.846, 19.504], [2.191, 9.787, 23.928], [2.193, 0.657, 22.454], [0.444, 7.02, 22.164], [9.194, 0.657, 22.452], [5.693, 2.096, 23.978], [5.693, 4.537, 23.93], [8.555, 6.628, 14.698], [5.015, 2.853, 19.804], [7.443, 3.241, 23.554], [3.944, 1.77, 22.165], [7.245, 5.325, 17.929], [3.943, 7.018, 22.167], [7.441, 4.492, 21.97], [2.19, 4.536, 23.931], [2.291, 1.67, 18.099], [9.194, 5.906, 22.455], [5.618, 6.784, 18.317], [1.305, 10.307, 17.727], [9.69, 8.532, 19.551], [0.423, 10.172, 19.711], [3.749, 4.421, 19.847], [9.193, 4.535, 23.927], [4.551, 5.004, 18.171], [5.658, 4.181, 16.648], [5.694, 9.787, 23.927], [7.615, 4.749, 19.839], [7.635, 9.588, 19.778], [3.944, 3.241, 23.555], [0.759, 5.012, 15.212], [6.906, 2.67, 17.154], [5.657, 0.405, 15.553], [2.582, 5.788, 16.779], [7.728, 8.047, 12.418], [2.114, 6.724, 15.258], [1.8, 8.579, 19.87], [0.449, 10.034, 15.752], [1.94, 1.382, 11.61], [5.121, 7.914, 14.752], [4.321, 2.558, 17.114], [5.514, 6.369, 16.317], [2.199, 3.574, 18.811], [9.029, 2.245, 17.994], [4.128, 1.663, 14.834], [4.372, 4.405, 12.746], [0.635, 3.217, 13.829], [2.787, 3.17, 13.953], [8.708, 7.12, 16.701], [0.206, 6.251, 17.935], [9.213, 2.485, 13.479], [4.846, 1.914, 12.682], [2.212, 0.648, 20.256], [3.244, 8.213, 15.701], [6.198, 6.399, 13.644]]}, "structure_after_r2SCAN": {"cell_angstrom": [10.5, 10.5, 29.0], "elements": "O O O O O Si O Si O O O O Si O Si O Si O Si O O O O Si O Si Si Si O Si O O O Si O Si Si O Si Si O O Si O O Si O Si O O O O O O O Si Si O O O O Si O O O O O O Si O O Si O O O O Hf O Hf Hf Hf Hf O O O O O O O Hf O O O O O O Hf O Hf Hf O O O O O O Hf O O O O Hf O Hf O O O Hf O Hf O O O O Hf O O O O O Hf Hf Hf O O Hf Hf O O Hf O Hf Hf Hf O O O O O Nb O Ce O Ce O O O Nb Ce Ce Ce O Ce O O O O O O", "tags": "1110100010101001100111111110100100011111110100100011001110100000010000101121112222212122212111212212111121221121212122222211221222121111121121121111111111111111111111111", "positions_angstrom": [[3.391, 2.196, 9.365], [2.14, 7.876, 9.75], [1.068, 2.757, 16.167], [7.817, 4.798, 7.786], [5.356, 0.786, 10.251], [1.522, 1.25, 6.036], [5.402, 3.393, 7.529], [4.64, 0.647, 6.167], [5.603, 7.623, 10.658], [2.52, 8.545, 5.215], [2.814, 3.845, 11.188], [1.077, 5.396, 6.516], [4.219, 0.829, 9.134], [9.558, 6.74, 7.747], [8.636, 4.002, 6.63], [9.4, 0.971, 9.048], [2.012, 0.107, 12.59], [3.071, 0.876, 5.921], [10.462, 2.067, 8.389], [1.127, 0.752, 13.851], [1.46, 9.22, 11.972], [9.231, 4.126, 16.975], [6.047, 5.021, 11.342], [9.924, 5.57, 11.422], [8.324, 0.019, 14.064], [0.912, 8.288, 10.76], [6.727, 8.709, 11.237], [1.106, 8.886, 5.933], [7.2, 1.471, 12.047], [4.436, 5.568, 5.534], [0.708, 10.421, 5.473], [0.79, 2.765, 9.621], [4.964, 9.688, 5.533], [10.241, 6.297, 6.328], [1.336, 2.779, 5.43], [7.634, 6.622, 13.176], [5.717, 0.891, 11.812], [7.692, 9.566, 10.209], [2.195, 2.566, 10.441], [9.185, 10.29, 10.18], [8.81, 9.17, 16.504], [9.54, 5.218, 9.88], [2.011, 4.146, 6.062], [10.292, 9.132, 9.94], [1.316, 8.785, 7.559], [4.153, 4.334, 8.014], [9.484, 0.4, 11.666], [5.995, 3.208, 6.005], [0.04, 7.7, 5.55], [4.352, 5.691, 7.155], [0.24, 6.981, 11.424], [8.572, 5.615, 12.323], [7.597, 3.036, 5.899], [9.241, 5.176, 5.661], [3.13, 10.137, 9.2], [8.549, 1.068, 12.822], [5.878, 6.045, 10.102], [9.753, 3.099, 7.371], [7.295, 6.482, 9.395], [5.626, 4.54, 5.14], [3.855, 8.33, 7.454], [4.02, 8.399, 5.824], [4.667, 7.1, 5.088], [5.421, 1.825, 5.401], [1.115, 1.322, 7.58], [5.841, 9.76, 12.184], [2.792, 3.655, 7.415], [5.012, 0.698, 7.751], [2.661, 8.774, 8.477], [3.067, 4.83, 5.02], [0.345, 4.426, 12.043], [8.626, 5.834, 8.716], [0.442, 8.183, 14.784], [5.097, 0.211, 19.912], [1.562, 2.281, 23.703], [-0.379, 1.917, 18.582], [3.073, 9.819, 19.568], [5.095, 5.895, 19.995], [6.812, 8.678, 23.276], [1.56, 6.092, 22.18], [-0.189, 8.68, 23.278], [-0.188, 3.428, 23.278], [6.812, 7.205, 21.888], [8.476, 0.546, 20.085], [-0.189, 9.93, 21.694], [3.419, 10.31, 13.323], [-0.188, 1.957, 21.888], [5.062, 7.533, 23.702], [-0.188, 4.68, 21.695], [7.214, 10.468, 15.855], [8.559, 9.972, 23.649], [5.163, 3.813, 14.531], [1.611, 6.015, 20.049], [4.626, 5.162, 9.399], [8.56, 2.281, 23.702], [6.772, 0.333, 17.908], [3.312, 8.678, 23.279], [6.81, 1.956, 21.888], [5.107, 1.66, 18.177], [5.061, 6.092, 22.18], [6.528, 8.624, 15.52], [3.311, 0.638, 18.012], [3.163, 6.453, 13.685], [6.6, 8.044, 18.443], [1.561, 7.532, 23.704], [8.587, 6.042, 20.055], [5.06, 0.843, 22.177], [8.561, 7.531, 23.703], [3.704, 8.288, 18.606], [8.766, 1.301, 16.302], [3.309, 4.678, 21.697], [-0.061, 7.138, 19.542], [6.811, 9.929, 21.692], [0.714, 4.821, 16.937], [3.309, 9.928, 21.695], [7.703, 3.141, 19.329], [1.559, 9.973, 23.652], [1.56, 0.843, 22.178], [-0.188, 7.206, 21.889], [8.561, 0.844, 22.177], [5.061, 2.282, 23.703], [5.06, 4.724, 23.654], [8.269, 6.614, 14.679], [4.592, 3.053, 19.494], [6.811, 3.428, 23.278], [3.311, 1.956, 21.889], [6.712, 5.452, 17.713], [3.311, 7.205, 21.892], [6.809, 4.679, 21.695], [1.558, 4.723, 23.655], [1.63, 1.863, 17.853], [8.562, 6.092, 22.179], [4.938, 6.957, 18.006], [0.695, 10.505, 17.439], [9.045, 8.707, 19.31], [-0.208, 10.366, 19.422], [3.266, 4.587, 19.584], [8.561, 4.722, 23.651], [4.013, 5.134, 17.849], [5.285, 4.336, 16.418], [5.062, 9.974, 23.651], [7.014, 4.918, 19.634], [7.052, 9.697, 19.551], [3.311, 3.428, 23.279], [0.636, 5.264, 14.965], [6.525, 2.825, 17.066], [5.395, 0.6, 15.446], [2.079, 6.291, 16.726], [7.729, 8.015, 12.312], [1.867, 6.966, 14.999], [1.179, 8.778, 19.587], [-0.079, 10.152, 15.435], [1.995, 1.304, 11.472], [4.808, 8.086, 14.288], [3.964, 2.726, 16.748], [5.163, 6.496, 16.046], [1.718, 3.779, 18.525], [8.556, 2.602, 17.683], [3.846, 1.713, 14.622], [4.365, 4.498, 12.579], [0.56, 3.308, 13.797], [2.708, 3.331, 13.813], [8.04, 7.163, 16.669], [-0.377, 6.446, 17.717], [9.205, 2.377, 13.472], [4.779, 1.961, 12.568], [1.593, 0.823, 19.986], [3.087, 8.396, 15.431], [6.022, 6.448, 13.407]]}, "run_times": ["melt and quench of 2 cells with the learned potential PET-MAD, 64 runs (169 atoms): 2,095 to 5,695 s each on 4 vCPUs (AMD EPYC, Intel Xeon).", "r²SCAN relaxation, 127 runs (169 atoms): 546 to 6,864 s each on 16 vCPUs (AMD EPYC, Intel Xeon).", "HSE06 single point, 4 runs (169 atoms): 672 to 1,962 s each on 16 vCPUs (AMD EPYC, Intel Xeon).", "r²SCAN relaxation, with no result as it passed its time limit: 21,604 s on 16 vCPUs (Intel Xeon)."]}